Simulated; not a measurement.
{"formula": "Ti2Ru", "space_group": "I4/mmm", "property": "Mössbauer parameters", "of": {"nucleus": "99Ru"}, "method": {"name": "r²SCAN", "program": "dft", "known_error": "In our tests its isomer shifts missed 11 measured ones by 0.06 mm/s on average, of a range of 1.9."}, "notes": ["The parameters are for atoms at rest. Velocities are for the γ ray of 89.4 keV. The coupling is eQVzz, for the excited level's tabulated quadrupole moment Q of +231 mb (Stone, IAEA, INDC(NDS)-0833, 2021).", "The isomer shift is against Ru metal, from the density at the nucleus by a straight line that is fitted to the measured shifts of 11 sites. Four of those are complex ions, which we calculated in salts of our own choice. We haven't compared this nucleus's calculated couplings with measured ones."], "caution": "The crystal's structure or ground state is in some doubt; see the notes after the results.", "structure": {"cell": {"a": 3.076, "c": 9.623}, "sites": [["Ti", "4e", 0, 0, 0.344], ["Ru", "2a", 0, 0, 0]], "relaxed_in": "r²SCAN", "starting_structure": "a calculated one, made by putting other elements into a structure from the Materials Project or the Crystallography Open Database and relaxing it with the learned potential PET-OMat"}, "values": {"sites": {"Ru": {"isomer_shift_mm_per_s": 0.06, "quadrupole_coupling_mm_per_s": -0.04, "Vzz_1e21_V_per_m2": -0.46, "asymmetry": 0, "Vzz_axis": "along c"}}}, "ground_state": {"method": "r²SCAN", "program": "dft", "energy_above_hull_meV_per_atom": 19, "magnetic_order": "none"}, "notes_on_the_results": {"notes": ["By Löwdin's projections, Ru's d orbitals hold 7.47 electrons, and dxy + dx²−y² − (dxz + dyz)/2 − dz² is 0.00, with z along the axis of Vzz. These counts move charge from anions to cations, so they compare only between sites with like neighbours, and to about 0.03 electron. A positive imbalance makes Vzz more positive, but uneven p orbitals, which aren't counted, often outweigh it.", "The remaining notes are on the crystal's structure and ground state.", "Another structure of this formula, one from OQMD in space group Cmcm, lies 18 meV per atom below the crystal."]}, "run_times": {"this_property": ["r²SCAN single point with electric field gradients (3 atoms, 23,328 k-points): 12 s on 16 vCPUs (AMD EPYC).", "r²SCAN single point with electric field gradients (3 atoms, 9,000 k-points): 15 s on 4 vCPUs (AMD EPYC).", "r²SCAN single point (3 atoms, 4,608 k-points): 11 s on 4 vCPUs (AMD EPYC).", "Together these used 4.9 vCPU-minutes."]}}